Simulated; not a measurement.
{"formula": "Na3P", "space_group": "P6_3/mmc", "property": "band gap under pressure", "method": {"name": "r²SCAN, from cells of slightly less and more volume with the shape and atoms relaxed, at 0 K", "program": "dft", "known_error": "In our tests of r²SCAN on nine mostly stiff crystals without moments, the gap's dE/d ln V was on average 1.0 eV from the measured one and its dE/dP 7 meV per GPa, though a soft crystal's error per GPa can be many times that."}, "values": {"gap_slope_with_pressure_meV_per_GPa": 110, "gap_slope_with_log_volume_eV": -3.01, "least_direct_gap_slope_with_log_volume_eV": -3.01, "hydrostatic_bulk_modulus_GPa": 27.3}, "measured": ["Measured: bulk modulus 26.5 GPa (hexagonal Na3As-type, powder, 300 K, XRD pressure-volume data)."], "structure": {"cell": {"a": 4.928, "c": 8.775}, "sites": [["Na", "2b", 0, 0, 0.25], ["Na", "4f", "1/3", "2/3", 0.5804], ["P", "2c", "1/3", "2/3", 0.25]], "relaxed_in": "r²SCAN", "starting_structure": "a measured one from the Crystallography Open Database"}, "ground_state": {"method": "r²SCAN", "program": "dft", "energy_above_hull_meV_per_atom": 0, "band_gap_eV": 0.98, "magnetic_order": "none"}, "notes_on_the_results": {"notes": ["With 2% less and more volume (steps of 0.02 in ln V), and the shape and atoms relaxed, the pressure changes by +0.57 and −0.52 GPa, which is a bulk modulus of 27.3 GPa. Each 1% of volume changes a by 0.32% and c by 0.35%.", "The r²SCAN gap changes by +60 meV when squeezed and by −60 meV when stretched, so dE/d ln V is −3.01 eV and dE/dP is 110.3 meV per GPa.", "The gap stays direct, so the least direct gap has nearly the same slope.", "The remaining notes are on the crystal's structure and ground state.", "At its size, the gap in r²SCAN is typically 20 to 40% too narrow, by our tests, and can be under half the real one."]}, "run_times": {"this_property": ["r²SCAN relaxation in a fixed cell, 5 runs (8 atoms, 320 k-points): from 7 s (1 step) to 12 s (3 steps) on 4 vCPUs (AMD EPYC), summing to 48 s.", "r²SCAN single point with band energies, 3 runs (8 atoms, bands at 21 k-points): from 5 s (75 k-points) to 8 s (196 k-points) on 4 vCPUs (AMD EPYC), summing to 21 s.", "Together these used 4.6 vCPU-minutes."]}}